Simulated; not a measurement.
{"formula": "SeF", "space_group": "P1", "property": "orbital make-up of the electronic states", "method": {"name": "r²SCAN+rVV10, with Löwdin's projections of the states", "program": "our DFT code", "known_error": "In our tests on 61 crystals, our DFT code and VASP agreed within 0.05 eV on a centre and 1 point on a share nine times in ten, but another choice of orbitals often changes a share by 10 to 60% of itself, and typically moves a centre by 0.1 eV, or by 0.3 for an early metal's d and 0.7 for a metal's p."}, "notes": ["Our DFT code projects the states on free atoms' orbitals, made orthogonal by Löwdin's method, and our own script averages over energy, so counts and shares are approximate.", "A shell's centre is the mean energy of the middle 80% of its filled states, over all its element's atoms, and its marks are the means around their 10% and 90% points. Its count includes its share of the bonds, so a formally empty shell has one too.", "What a shell has below the lowest energy that is counted, as in the 2s bands of N, O and F, is left out, so its count can be short.", "Energies are from the valence-band top, and states are counted down to −12 eV. A shell may have gaps between its marks, so its centre is a mean and needn't be a level. Weight in a distant band can pull a mark far out, and the centre too.", "The shares of the highest filled and the lowest empty state are means over any states that are degenerate with them. Those within 0.3 eV can differ, since a flatter band nearby can outweigh that state.", "The rest of the states lies in shells that aren't named, such as most elements' outer s, or in no orbital, as between the atoms.", "These states are calculated without spin–orbit coupling, which would split Se 4p.", "The remaining notes are on the crystal's structure and ground state.", "The gap of a halide in r²SCAN+rVV10 is typically 25 to 35% too narrow, by our tests."], "structure": {"cell": {"a": 4.804, "b": 5.07, "c": 7.655, "alpha": 99.57, "beta": 88.65, "gamma": 112.57}, "sites": [["Se", "1a", 0, 0, 0], ["Se", "1a", 0.1944, 0.5827, 0.5298], ["Se", "1a", 0.4647, 0.389, 0.3238], ["Se", "1a", 0.7128, 0.2199, 0.511], ["F", "1a", 0.3394, 0.1681, 0.8889], ["F", "1a", 0.6199, 0.874, 0.0803], ["F", "1a", 0.8264, 0.8786, 0.7907], ["F", "1a", 0.975, 0.3341, 0.0314]], "relaxed_in": "r²SCAN+rVV10", "starting_structure": "a calculated one from the Alexandria database"}, "values": {"filled_shells": {"Se 4p": {"electrons_per_atom": 3.3, "centre_eV": -2.99, "lower_mark_eV": -7.5, "upper_mark_eV": -0.3}, "F 2p": {"electrons_per_atom": 5.3, "centre_eV": -5.47, "lower_mark_eV": -8.4, "upper_mark_eV": -3.7}}, "shares_within_0.3_eV_of_the_valence_band_top_percent": {"Se 4p": 96, "F 2p": 2, "the rest": 2}, "shares_within_0.3_eV_of_the_conduction_band_bottom_percent": {"Se 4p": 78, "F 2p": 9, "the rest": 14}, "shares_of_the_highest_filled_state_percent": {"Se 4p": 95, "F 2p": 3, "the rest": 3}, "shares_of_the_lowest_empty_state_percent": {"Se 4p": 83, "F 2p": 1, "the rest": 17}}, "ground_state": {"method": "r²SCAN+rVV10", "program": "our DFT code", "energy_above_hull_meV_per_atom": 52, "magnetic_order": "none"}, "notes_on_the_results": {"notes": ["The remaining notes are on the crystal's structure and ground state.", "Another structure of this formula, one from Alexandria in space group P1 too but with its atoms arranged differently, lies 19 meV per atom below the crystal."]}, "run_times": {"this_property": ["Our DFT code, r²SCAN+rVV10 single point with density of states (8 atoms, 144 k-points, 1,248-point k-mesh for the density of states): 36 s on 16 vCPUs (AMD EPYC)."]}}